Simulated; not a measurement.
{"formula": "BaMoO4", "space_group": "I4_1/a", "property": "point defect", "of": {"defect": "O vacancy"}, "method": {"name": "HSE06 supercell at one k-point, with the atoms held where r²SCAN left them after a search in PBEsol, and corrected for its size", "program": "VASP 6.6.1, with our DFT code for the band gap and the permittivities, and pydefect 0.10.1 for the correction", "known_error": "Seven anion vacancies' levels were 0.5 eV from measured ones on average."}, "notes": ["Charges from +2 to −2 were calculated, in a supercell of 60 atoms whose images lie 10.9 Å apart. There, at one mean-value k-point, away from Γ, VASP relaxed nine defect structures with PBEsol, and then, with r²SCAN, the best at each charge that the defect held. A relaxation stops, often at its first step in the second functional, once it is predicted to gain under 4 meV more in the first or 8 meV in the second, and that gain is counted. One that runs out of steps may have up to 50 meV left. The size correction (after Kumagai and Oba) uses a static permittivity of 8.0 to 10.2 by axis.", "Only the nearest neighbours are listed, so longer bonds may be left out.", "The remaining notes are on the crystal's structure and ground state.", "In a wide-gap oxide of Ti, V, Nb, Ta, Mo or W, the gap in r²SCAN is typically 0 to 15% below the measured edge of absorption, by our tests."], "caution": "Some of these results are doubtful; see the notes after them.", "values": {"host_band_gap_eV": 5.58, "stable_charges": [2, 0, -1], "transition_levels": [{"charges": "+2/0", "above_valence_band_eV": 3.59, "below_conduction_band_eV": 2.0}, {"charges": "0/-1", "above_valence_band_eV": 5.48, "below_conduction_band_eV": 0.11}]}, "structure": {"origin_choice": 2, "cell": {"a": 5.616, "c": 12.758}, "sites": [["Ba", "4a", 0, 0.25, 0.125], ["Mo", "4b", 0, 0.25, 0.625], ["O", "16f", 0.1208, 0.0177, 0.7025]], "relaxed_in": "r²SCAN", "starting_structure": "a measured one from the Crystallography Open Database"}, "ground_state": {"method": "r²SCAN", "program": "our DFT code", "energy_above_hull_meV_per_atom": 0, "magnetic_order": "none"}, "notes_on_the_results": {"notes": ["VASP then ran HSE06 on four of the defect's structures and on the perfect cell, with the atoms held. Those are the states that were stable in r²SCAN or might become so, and the hybrid hasn't tested any other charge. The valence-band top is the perfect cell's highest level, moved by r²SCAN's step from its k-point to the true top, and the gap of 5.6 eV is HSE06's by our DFT code.", "As the Fermi level rises through the gap, the defect's charge goes from +2 to 0, then −1. (+2/0) lies 3.59 eV above the valence-band top and 2.00 eV below the conduction-band bottom. It takes more than one electron at once (negative U), and there the charge +1 lies 0.12 eV higher. (0/−1) lies 5.48 eV above the valence-band top and 0.11 eV below the conduction-band bottom.", "Counting from the valence-band top, the study from r²SCAN's energies, in the same gap, has (+2/0) at 3.57 eV; (0/−1) at 5.34 eV.", "At a charge of +2, one O atom nearby moves 2.6 Å, into the empty site (so that the vacancy is then on that atom's site), and then has 1 Mo at 1.73 Å. At a charge of 0, its nearest Mo (at first 1.77 Å away) moves about 0.1 Å outwards. At a charge of −1, with one unpaired electron and 87% of the atoms' spin on one Mo, its nearest Mo (at first 1.77 Å away) moves about 0.1 Å outwards.", "At a charge of +1, HSE06 leaves a force of 0.8 eV/Å, net of any in the perfect cell, on an atom of a localised state that misses being stable by 0.12 eV, so that state might gain up to some tenths of an eV by relaxing.", "The level (0/−1) lies so near the conduction-band bottom that the charge −1 may not be stable. In the study in r²SCAN, the last electron at a charge of −1 is bound hardly more deeply, if at all, than one that traps itself in the perfect crystal, which gains 0.88 eV with its self-interaction avoided. So it may belong or pass to the host, and that charge may not be stable. In such a compound of Mo, HSE06's gap may be too wide as well as too narrow, and the levels' depths err with it.", "The remaining notes are on the crystal's structure and ground state.", "Learned potentials relaxed some other structures of this formula and put them higher, and DFT didn't calculate them, so one may still be lower."]}, "run_times": {"this_property": ["Our DFT code, r²SCAN single point (12 atoms, 4×4×4 k-mesh): 4 s on 4 vCPUs (AMD EPYC).", "Our DFT code, HSE06 single point with band energies (12 atoms, 32 k-points, bands at 1 k-point): 16 s on 16 vCPUs (AMD EPYC).", "Our DFT code, r²SCAN single point with band energies (12 atoms, 5×5×5 k-mesh, bands at 4 k-points): 7 s on 4 vCPUs (Intel Xeon).", "Our DFT code, r²SCAN DFPT Γ-point phonons, permittivity and Born charges with their ground state (12 atoms, 4×4×4 k-mesh, 4×4×4 k-mesh for the density and further k-points of its own for the field's response): 12 s on 16 vCPUs (AMD EPYC).", "pydefect, finite-size charge corrections, 13 runs: 2 to 3 s each on 4 vCPUs (AMD EPYC), summing to 27 s.", "Its runs, timed or not, include those on the perfect crystal, and the semilocal search for the defect's structures."]}}